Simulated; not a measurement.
{"formula": "La2Co2Rh3B4", "space_group": "Fmmm", "property": "magnetic ground state among collinear orders", "method": {"name": "r²SCAN", "program": "dft", "known_error": "On metals of V to Ni other than oxides and halides in our tests, it told rightly whether a magnet has a net moment or is an antiferromagnet in 82 of 96, made strong magnets' net moments 14% too large on average, and gave moments to 13 of 22 that have no magnetic order. Its competing phases and elements may have used any of our builds. Put on one zero, their energies agreed within 0.13 meV per atom in nine of ten, but about one magnetic run in fifty ended in another state."}, "notes": ["The moments are spins alone, and a site's is that within a sphere whose radius is about 0.4 of its atom's shortest bond.", "r²SCAN puts the magnetic metals Cr, Fe and Co too low in energy beside many of their compounds, so one that has been made can seem unstable, most of all where that element is among its competing phases.", "Plain r²SCAN's moments in the antiferromagnetic metals that we tested were about right where the measured ones are large, but 1 to 2 μB too high where those are about 2 μB or less. Plain r²SCAN also gives moments, small or large, to many metals that have no magnetic order."], "caution": "Some of these results are doubtful; see the notes after them.", "structure": {"cell": {"a": 5.371, "b": 9.936, "c": 10.948}, "sites": [["La", "8i", 0, 0, 0.3537], ["Co", "8f", 0.25, 0.25, 0.25], ["Rh", "4a", 0, 0, 0], ["Rh", "8e", 0.25, 0.25, 0], ["B", "16m", 0, 0.1658, 0.1374]], "relaxed_in": "r²SCAN", "starting_structure": "a calculated one, made by putting other elements into a structure from the Materials Project or the Crystallography Open Database and relaxing it with the learned potential PET-OMat"}, "values": {"magnetic_order": "antiferromagnetic", "kind_of_order_is_decided_in_this_method": false, "net_moment_μB_per_formula_unit": 0.0, "site_moments_μB": {"Co": [0.24, -0.24]}, "list_of_orders": [{"order": "the ground state's order (spins opposed in none of the Co–Co pairs at 4.97 Å and all at 5.47 Å)", "energy_meV_per_magnetic_atom": -1.9}, {"order": "spins opposed in all of the Co–Co pairs at 4.97 Å and all at 5.47 Å", "energy_meV_per_magnetic_atom": -1.8}, {"order": "parallel spins", "energy_meV_per_magnetic_atom": 0}, {"order": "spins opposed in all of the Co–Co pairs at 4.97 Å and none at 5.47 Å", "energy_meV_per_magnetic_atom": 1.0}]}, "ground_state": {"method": "r²SCAN", "program": "dft", "energy_above_hull_meV_per_atom": 11}, "notes_on_the_results": {"notes": ["By their coarse meshes of k-points, the list's energies can be several meV off.", "The magnetic order is undecided, since the lowest states are too close to rank with confidence. The values are for one of them. Spins are parallel out to 5.37 Å, and opposed in all of the Co–Co pairs at 5.47 Å and in none at 5.65 Å. The spins form alternating (001) layers, 5.5 Å apart. DFT often gives a metal weak moments that the real one lacks, so this one's may not be real.", "This is the lowest state found from ten collinear starts. The list's distances and energies, per Co, are from rougher runs with fewer k-points, on the structure relaxed from parallel spins. With the full k-points, and relaxed only where that promised a gain, this state lies 2.0 meV per Co below parallel spins. Relaxing this order promised next to no gain, so its structure is the one to which the parallel start relaxed. The list leaves out the state without moments, which lies at +5.3."]}}